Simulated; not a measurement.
{"formula": "C22H32CuF2N4O6", "space_group": "P-1", "property": "electric field gradients and quadrupole couplings", "method": {"name": "r²SCAN+rVV10", "program": "dft", "known_error": "In our tests on 74 crystals, none a known magnet or with a U, 83 quadrupole couplings lay typically 10% from the measured ones, but small ones can be far off, and in four salts with nearly degenerate d orbitals Fe's Mössbauer splittings were mostly 1.6 to 3 times too large."}, "notes": ["The gradients are for atoms at rest. Vzz is the tensor's principal value of largest size. A coupling is the size of eQVzz/h, for the isotope's tabulated quadrupole moment Q (Stone, IAEA, INDC(NDS)-0833, 2021). A site's number counts its element's sites in the structure's order.", "The gradients are those of the magnetic state, whose order, uneven filling of the orbitals or slight distortion can give a site a gradient or an asymmetry that the structure's symmetry forbids. Where it makes a site's atoms differ, the largest is given. An NQR line leaves out the hyperfine field of that order, which would split it.", "Our tests had no ²H, and no ¹⁴N in a molecule. Where water or a CH₃, NH₃ or NH₄ group turns, a measured coupling is an average, and can be far smaller.", "The remaining notes are on the crystal's structure and ground state.", "r²SCAN binds monovalent Cu in oxides too weakly against divalent Cu and the metal, by about 0.1 eV for each Cu atom in our test against measurement. So it makes Cu₂O unstable against CuO and Cu, though the real one is stable.", "Without a U, the gap in r²SCAN+rVV10 of a compound with moments on an open d shell can be several times too narrow.", "r²SCAN+rVV10 can choose the wrong magnetic order, or give one to a crystal that really has none."], "caution": "Some of these results are doubtful; see the notes after them.", "values": {"sites": {"N1": {"Vzz_1e21_V_per_m2": -6.77, "asymmetry": 0.45, "isotope": "14N", "quadrupole_coupling_size_MHz": 3.35, "highest_NQR_line_MHz": 2.88}, "N2": {"Vzz_1e21_V_per_m2": -5.58, "asymmetry": 0.53, "isotope": "14N", "quadrupole_coupling_size_MHz": 2.76, "highest_NQR_line_MHz": 2.44}, "H1": {"Vzz_1e21_V_per_m2": 2.76, "asymmetry": 0.06, "isotope": "2H", "quadrupole_coupling_size_MHz": 0.191, "highest_NQR_line_MHz": 0.146}, "H2": {"Vzz_1e21_V_per_m2": 2.67, "asymmetry": 0.06, "isotope": "2H", "quadrupole_coupling_size_MHz": 0.184, "highest_NQR_line_MHz": 0.141}, "H3": {"Vzz_1e21_V_per_m2": 2.69, "asymmetry": 0.06, "isotope": "2H", "quadrupole_coupling_size_MHz": 0.186, "highest_NQR_line_MHz": 0.142}, "H4": {"Vzz_1e21_V_per_m2": 2.51, "asymmetry": 0.2, "isotope": "2H", "quadrupole_coupling_size_MHz": 0.174, "highest_NQR_line_MHz": 0.139}, "H5": {"Vzz_1e21_V_per_m2": 2.65, "asymmetry": 0.06, "isotope": "2H", "quadrupole_coupling_size_MHz": 0.183, "highest_NQR_line_MHz": 0.14}, "H6": {"Vzz_1e21_V_per_m2": 2.65, "asymmetry": 0.05, "isotope": "2H", "quadrupole_coupling_size_MHz": 0.183, "highest_NQR_line_MHz": 0.14}, "H7": {"Vzz_1e21_V_per_m2": 2.86, "asymmetry": 0.04, "isotope": "2H", "quadrupole_coupling_size_MHz": 0.197, "highest_NQR_line_MHz": 0.15}, "H8": {"Vzz_1e21_V_per_m2": 2.71, "asymmetry": 0.05, "isotope": "2H", "quadrupole_coupling_size_MHz": 0.187, "highest_NQR_line_MHz": 0.143}, "H9": {"Vzz_1e21_V_per_m2": 3.01, "asymmetry": 0.13, "isotope": "2H", "quadrupole_coupling_size_MHz": 0.208, "highest_NQR_line_MHz": 0.163}, "H10": {"Vzz_1e21_V_per_m2": 3.27, "asymmetry": 0.09, "isotope": "2H", "quadrupole_coupling_size_MHz": 0.226, "highest_NQR_line_MHz": 0.175}, "H11": {"Vzz_1e21_V_per_m2": 2.9, "asymmetry": 0.12, "isotope": "2H", "quadrupole_coupling_size_MHz": 0.201, "highest_NQR_line_MHz": 0.156}, "H12": {"Vzz_1e21_V_per_m2": 2.89, "asymmetry": 0.04, "isotope": "2H", "quadrupole_coupling_size_MHz": 0.2, "highest_NQR_line_MHz": 0.152}, "H13": {"Vzz_1e21_V_per_m2": 2.69, "asymmetry": 0.05, "isotope": "2H", "quadrupole_coupling_size_MHz": 0.186, "highest_NQR_line_MHz": 0.142}, "H14": {"Vzz_1e21_V_per_m2": 2.62, "asymmetry": 0.05, "isotope": "2H", "quadrupole_coupling_size_MHz": 0.181, "highest_NQR_line_MHz": 0.138}, "H15": {"Vzz_1e21_V_per_m2": 2.7, "asymmetry": 0.07, "isotope": "2H", "quadrupole_coupling_size_MHz": 0.187, "highest_NQR_line_MHz": 0.143}, "H16": {"Vzz_1e21_V_per_m2": 2.92, "asymmetry": 0.07, "isotope": "2H", "quadrupole_coupling_size_MHz": 0.202, "highest_NQR_line_MHz": 0.155}, "Cu": {"Vzz_1e21_V_per_m2": -9.09, "asymmetry": 0.14, "Vzz_axis": "at 89° to its shortest bond (to N)", "isotope": "63Cu", "quadrupole_coupling_size_MHz": 48.3, "highest_NQR_line_MHz": 24.3}, "C1": {"Vzz_1e21_V_per_m2": 2.79, "asymmetry": 0.23}, "C2": {"Vzz_1e21_V_per_m2": 2.86, "asymmetry": 0.4}, "C3": {"Vzz_1e21_V_per_m2": 2.59, "asymmetry": 0.25}, "C4": {"Vzz_1e21_V_per_m2": -4.61, "asymmetry": 0.74}, "C5": {"Vzz_1e21_V_per_m2": 3.52, "asymmetry": 0.31}, "C6": {"Vzz_1e21_V_per_m2": 3.29, "asymmetry": 0.04}, "C7": {"Vzz_1e21_V_per_m2": 2.73, "asymmetry": 0.15}, "C8": {"Vzz_1e21_V_per_m2": 2.18, "asymmetry": 0.28}, "C9": {"Vzz_1e21_V_per_m2": 3.71, "asymmetry": 0.25}, "C10": {"Vzz_1e21_V_per_m2": 2.29, "asymmetry": 0.35}, "C11": {"Vzz_1e21_V_per_m2": 3.22, "asymmetry": 0.04}, "O1": {"Vzz_1e21_V_per_m2": 15.5, "asymmetry": 0.89, "isotope": "17O", "quadrupole_coupling_size_MHz": 9.58, "highest_NQR_line_MHz": 2.58}, "O2": {"Vzz_1e21_V_per_m2": -12.6, "asymmetry": 0.55, "isotope": "17O", "quadrupole_coupling_size_MHz": 7.78, "highest_NQR_line_MHz": 2.22}, "O3": {"Vzz_1e21_V_per_m2": -12.5, "asymmetry": 0.58, "isotope": "17O", "quadrupole_coupling_size_MHz": 7.74, "highest_NQR_line_MHz": 2.2}, "F": {"Vzz_1e21_V_per_m2": 27.1, "asymmetry": 0.18}}}, "structure": {"cell": {"a": 7.002, "b": 7.154, "c": 11.942, "alpha": 103.54, "beta": 100.63, "gamma": 100.42}, "sites": [["N", "2i", 0.2073, 0.1756, 0.1474], ["N", "2i", 0.1997, 0.8725, 0.9298], ["H", "2i", -0.0264, 0.7795, 0.3738], ["H", "2i", 0.0538, 0.1394, 0.2772], ["H", "2i", 0.0583, 0.5709, 0.8608], ["H", "2i", 0.1788, 0.2577, 0.871], ["H", "2i", 0.1705, 0.531, 0.0816], ["H", "2i", 0.1888, 0.3862, 0.3026], ["H", "2i", 0.1667, 0.8357, 0.2263], ["H", "2i", 0.1866, 0.6665, 0.7658], ["H", "2i", 0.289, 0.0845, 0.1774], ["H", "2i", 0.2845, 0.833, 0.9956], ["H", "2i", 0.2974, 0.9681, 0.9027], ["H", "2i", 0.3143, 0.2543, 0.5605], ["H", "2i", 0.3639, 0.5205, 0.0075], ["H", "2i", 0.4465, 0.4319, 0.1973], ["H", "2i", 0.4443, 0.2419, 0.0716], ["H", "2i", 0.4927, 0.6916, 0.5904], ["Cu", "1a", 0, 0, 0], ["C", "2i", 0.0957, 0.2545, 0.2342], ["C", "2i", 0.0932, 0.6999, 0.8282], ["C", "2i", 0.1302, 0.7761, 0.3892], ["C", "2i", 0.2265, 0.7356, 0.4895], ["C", "2i", 0.2483, 0.4298, 0.0355], ["C", "2i", 0.2399, 0.8092, 0.3072], ["C", "2i", 0.3498, 0.3235, 0.1169], ["C", "2i", 0.4247, 0.724, 0.5102], ["C", "2i", 0.4449, 0.1647, 0.7663], ["C", "2i", 0.4401, 0.7999, 0.3244], ["C", "2i", 0.4693, 0.2451, 0.5739], ["O", "2i", 0.1076, 0.2945, 0.9355], ["O", "2i", 0.2837, 0.2206, 0.7617], ["O", "2i", 0.4827, 0.9167, 0.1578], ["F", "2i", 0.1224, 0.7049, 0.5707]], "relaxed_in": "r²SCAN+rVV10", "starting_structure": "a measured one from the Crystallography Open Database"}, "ground_state": {"method": "r²SCAN+rVV10", "program": "dft", "energy_above_hull_meV_per_atom": 185, "magnetic_order": "ferromagnetic", "kind_of_order_is_decided_in_this_method": false}, "notes_on_the_results": {"notes": ["By Löwdin's projections, Cu's d orbitals hold 9.37 electrons, and dxy + dx²−y² − (dxz + dyz)/2 − dz² is −0.55, with z along the axis of Vzz. These counts move charge from anions to cations, so they compare only between sites with like neighbours, and to about 0.03 electron. A positive imbalance makes Vzz more positive, but uneven p orbitals, which aren't counted, often outweigh it.", "Where the asymmetry is near 1, Vzz's sign and axis say little.", "The remaining notes are on the crystal's structure and ground state.", "Its volume ends 6% smaller than in the measured structure from which it began. The calculation leaves out thermal and zero-point expansion.", "The magnetic order is undecided, since the lowest states are too close to rank with confidence. The spins lie 7.0 Å or more apart and hardly couple, so they would be paramagnetic at all but the lowest temperatures."]}, "run_times": {"this_property": ["r²SCAN+rVV10 single point with electric field gradients (67 atoms, 80 k-points, spin-polarised): 2.0 min on 16 vCPUs (Intel Xeon).", "r²SCAN+rVV10 single point (67 atoms, 80 k-points, spin-polarised): 3.0 min on 16 vCPUs (Intel Xeon).", "Together these used 80 vCPU-minutes."]}}